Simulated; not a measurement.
{"formula": "FeAl", "space_group": "Pm-3m", "property": "relaxed structure and ground state", "method": {"name": "optB86b-vdW", "program": "VASP 6.6.1", "in_general": "The crystal is relaxed with density functional theory in VASP, a plane-wave PAW code, using optB86b-vdW, a nonlocal van der Waals functional, with spin. DFT starts from a learned potential's guess (PET-MAD or PET-OMat) where that lies near the starting structure, and from the starting structure too where the guess goes far. A few collinear magnetic orders are tried wherever a moment survives, and the relaxation keeps the starting symmetry unless such an order lowers it. All this is at 0 K, for perfectly ordered crystals, without zero-point energy, spin–orbit coupling or a Hubbard U. VASP gives the energies, forces and stresses, and our own optimiser moves the atoms and the cell, with the stress corrected for the finite cutoff.", "caveats": ["This functional's exchange is a GGA's, which makes a magnetic insulator's gap far too narrow, or closes it. In our test rev-vdW-DF2 gave NiCl₂ 1.0 eV, where HSE06 gave 4.2."]}, "notes": ["This functional's exchange is a GGA's, which makes a magnetic insulator's gap far too narrow, or closes it. In our test rev-vdW-DF2 gave NiCl₂ 1.0 eV, where HSE06 gave 4.2."], "structure": {"cell": {"a": 2.858}, "sites": [["Fe", "1a", 0, 0, 0], ["Al", "1b", 0.5, 0.5, 0.5]], "relaxed_in": "optB86b-vdW", "starting_structure": "a measured one from the Crystallography Open Database", "before_relaxation": {"space_group": "Pm-3m", "cell": {"a": 2.91}, "sites": [["Fe", "1a", 0, 0, 0], ["Al", "1b", 0.5, 0.5, 0.5]]}}, "values": {"volume_Å3_per_atom": 11.67, "density_g_per_cm3": 5.89, "band_gap_eV": 0.0, "magnetic_order": "ferromagnetic", "net_spin_moment_μB_per_formula_unit": 0.68, "largest_atomic_spin_moment_μB": 0.7}, "measured": ["Measured at an unlisted temperature: a = 2.910 Å (Makhlouf et al., Journal of Magnetism and Magnetic Materials 135, 257, 1994; COD 1541193). The relaxed volume is 5.3% smaller."], "notes_on_the_results": {"notes": ["Relaxed FeAl: space group Pm-3m, 2 atoms in the primitive cell, 11.67 Å³ per atom, 5.89 g/cm³", "Neighbours: Fe has 8 Al at 2.48 Å and 6 Fe at 2.86 Å. Al has 8 Fe at 2.48 Å and 6 Al at 2.86 Å.", "Elemental Fe couldn't be calculated in optB86b-vdW, so there is no formation energy.", "Magnetism: ferromagnetic, with a net moment of 0.68 μB per formula unit (μ₀M = 0.338 T). The moments within atomic spheres, whose radii are about 0.4 of each atom's shortest bond and so grow with it, are Fe 0.70 μB.", "This is the lowest state found from 11 collinear starts. On the structure relaxed from parallel spins, rougher runs with fewer k-points give the states these energies in meV per Fe, by the share of Fe–Fe pairs that are opposed: parallel, 0; 1/6 at 2.86 Å, +8.0; 1/3 at 2.86 Å, +21; half at 2.86 Å, +26. With each relaxed and with the full k-points, the best other state of short period (2/3 at 2.86 Å) lies 12.5 meV per Fe higher. An order that turns over less often, as with two layers up and two down, or unevenly, as with one spin in four, lies closer to parallel spins, at +5.4 meV per Fe with the full k-points, but isn't counted as the best other state. The list leaves out further states, from +29 up.", "Band gap (optB86b-vdW): none, so it is a metal. The density of states at the Fermi level, averaged over about 0.1 eV, is 1.05 per eV per atom. Its spin polarisation is 75%, in favour of the minority spin."]}, "run_times": {"this_calculation": ["VASP, optB86b-vdW single point, 15 runs: from 9 s (2 atoms, 13×13×13 k-mesh, light settings) to 4.8 min (8 atoms, 1,728 k-points, spin-polarised) on 16 vCPUs, summing to 14 min.", "The learned potential PET-OMat, finite-difference Hessian to precondition DFT's relaxation, 12 runs: from 8 s (2 atoms) to 9 s (4 atoms) on 4 vCPUs (AMD EPYC), summing to 1.8 min.", "VASP, optB86b-vdW relaxation, 12 runs (spin-polarised): from 43 s (2 atoms, 2,048 k-points, 3 steps) to 6.8 min (4 atoms, 3,456 k-points, 4 steps) on 16 vCPUs, summing to 39 min.", "VASP, optB86b-vdW single point with band energies (2 atoms, 6,912 k-points, bands at 176 k-points, spin-polarised): 41 s on 16 vCPUs (Intel Xeon).", "Together these used 14 vCPU-hours."]}}